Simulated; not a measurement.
{"formula": "Mg7Al22O40", "space_group": "Cm", "property": "orbital make-up of the electronic states", "method": {"name": "r²SCAN, with Löwdin's projections of the states", "program": "our DFT code", "known_error": "In our tests on 61 crystals, our DFT code and VASP agreed within 0.05 eV on a centre and 1 point on a share nine times in ten, but another choice of orbitals often changes a share by 10 to 60% of itself, and typically moves a centre by 0.1 eV, or by 0.3 for an early metal's d and 0.7 for a metal's p."}, "notes": ["Our DFT code projects the states on free atoms' orbitals, made orthogonal by Löwdin's method, and our own script averages over energy, so counts and shares are approximate.", "A shell's centre is the mean energy of the middle 80% of its filled states, over all its element's atoms, and its marks are the means around their 10% and 90% points. Its count includes its share of the bonds, so a formally empty shell has one too.", "What a shell has below the lowest energy that is counted, as in the 2s bands of N, O and F, is left out, so its count can be short.", "Energies are from the valence-band top, and states are counted down to −12 eV. A shell may have gaps between its marks, so its centre is a mean and needn't be a level. Weight in a distant band can pull a mark far out, and the centre too.", "The shares of the highest filled and the lowest empty state are means over any states that are degenerate with them. Those within 0.3 eV can differ, since a flatter band nearby can outweigh that state.", "The remaining notes are on the crystal's structure and ground state.", "The gap in r²SCAN is typically 20 to 30% too narrow, by our tests."], "caution": "Some of these results are doubtful; see the notes after them.", "values": {"filled_shells": {"Al 3p": {"electrons_per_atom": 0.7, "centre_eV": -4.48, "lower_mark_eV": -6.5, "upper_mark_eV": -2.4}, "O 2p": {"electrons_per_atom": 5.2, "centre_eV": -3.31, "lower_mark_eV": -6.1, "upper_mark_eV": -1.2}}, "shares_within_0.3_eV_of_the_valence_band_top_percent": {"O 2p": 97, "Al 3p": 1, "the rest": 2}, "shares_within_0.3_eV_of_the_conduction_band_bottom_percent": {"Al 3p": 9, "O 2p": 5, "the rest": 85}, "shares_of_the_highest_filled_state_percent": {"O 2p": 97, "Al 3p": 1, "the rest": 1}, "shares_of_the_lowest_empty_state_percent": {"Al 3p": 7, "O 2p": 3, "the rest": 90}}, "structure": {"cell": {"a": 9.82, "b": 5.678, "c": 23.395, "beta": 98.23}, "sites": [["Mg", "2a", 0, 0, 0], ["Mg", "2a", 0.0557, 0, 0.1555], ["Mg", "2a", 0.1253, 0, 0.8774], ["Mg", "2a", 0.2491, 0, 0.7523], ["Mg", "2a", 0.4055, 0, 0.2057], ["Mg", "2a", 0.6557, 0, 0.9549], ["Mg", "2a", 0.7177, 0, 0.6749], ["Al", "2a", 0.1438, 0, 0.3868], ["Al", "2a", 0.1829, 0, 0.5999], ["Al", "2a", 0.3281, 0, 0.9783], ["Al", "2a", 0.4617, 0, 0.3589], ["Al", "2a", 0.5039, 0, 0.5732], ["Al", "2a", 0.5293, 0, 0.08], ["Al", "2a", 0.5886, 0, 0.7994], ["Al", "2a", 0.7308, 0, 0.1802], ["Al", "2a", 0.8008, 0, 0.4087], ["Al", "2a", 0.853, 0, 0.5509], ["Al", "2a", 0.918, 0, 0.774], ["Al", "2a", 0.9313, 0, 0.2822], ["Al", "4b", 0.0751, 0.2511, 0.4801], ["Al", "4b", 0.1819, 0.2521, 0.2818], ["Al", "4b", 0.2797, 0.249, 0.0797], ["Al", "4b", 0.3724, 0.2452, 0.8781], ["Al", "4b", 0.4668, 0.2542, 0.6763], ["O", "2a", 0.0531, 0, 0.7219], ["O", "2a", 0.0862, 0, 0.242], ["O", "2a", 0.1587, 0, 0.5241], ["O", "2a", 0.196, 0, 0.0334], ["O", "2a", 0.2739, 0, 0.3307], ["O", "2a", 0.2851, 0, 0.835], ["O", "2a", 0.3772, 0, 0.1233], ["O", "2a", 0.3719, 0, 0.6268], ["O", "2a", 0.4621, 0, 0.9262], ["O", "2a", 0.4906, 0, 0.4329], ["O", "2a", 0.5584, 0, 0.7213], ["O", "2a", 0.6011, 0, 0.2359], ["O", "2a", 0.6645, 0, 0.5272], ["O", "2a", 0.6827, 0, 0.0396], ["O", "2a", 0.7746, 0, 0.8254], ["O", "2a", 0.7809, 0, 0.3285], ["O", "2a", 0.862, 0, 0.1298], ["O", "2a", 0.8755, 0, 0.6279], ["O", "2a", 0.9608, 0, 0.9163], ["O", "2a", 0.9872, 0, 0.4287], ["O", "4b", 0.0106, 0.2405, 0.8244], ["O", "4b", 0.0349, 0.2359, 0.3286], ["O", "4b", 0.1037, 0.2604, 0.626], ["O", "4b", 0.1392, 0.2774, 0.1298], ["O", "4b", 0.2119, 0.2508, 0.4273], ["O", "4b", 0.2424, 0.2292, 0.9293], ["O", "4b", 0.3236, 0.2777, 0.2362], ["O", "4b", 0.3335, 0.2712, 0.7236], ["O", "4b", 0.4231, 0.2243, 0.034], ["O", "4b", 0.4352, 0.248, 0.5275]], "relaxed_in": "r²SCAN", "starting_structure": "a calculated one from the Materials Project"}, "ground_state": {"method": "r²SCAN", "program": "our DFT code", "energy_above_hull_meV_per_atom": 41, "magnetic_order": "none"}, "notes_on_the_results": {"notes": ["The rest of the states lies in shells that aren't named, such as most elements' outer s, or in no orbital, as between the atoms. At the conduction-band bottom it is so large that the named shells are a poor description. Most metals' empty p shells aren't projected on, so their neighbours' counts and shares take in part of that weight."]}, "run_times": {"this_property": ["Our DFT code, r²SCAN single point with density of states (69 atoms, 5×5×5 k-mesh, 12×12×12 k-mesh for the density of states): 24 min on 16 vCPUs (AMD EPYC)."]}}